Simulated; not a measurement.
{"formula": "NiRu4P3", "space_group": "P6_3mc", "property": "Bader charges", "method": {"name": "r²SCAN, with Bader's analysis of the density", "program": "our DFT code", "known_error": "In our tests on over 100 crystals, our DFT code's and VASP's mean charges of an element differed by 0.01 e in the median, and by about 0.3 e at most, in perchlorates, where our DFT code's match a calculation with all the electrons."}, "notes": ["Sites are numbered by element in the order of the structure's list, and are given only where an element's atoms differ by 0.05 e or more.", "A Bader charge is not an oxidation state: in a salt it's usually smaller, and in an alloy it also counts how the atoms share the space.", "Our own script averages the atoms' charges, and gives any maximum of the density on a bond between two like atoms of a non-metal or metalloid to those atoms.", "Electrons between the atoms, as in an electride, count as an atom's unless the density has a maximum there."], "structure": {"cell": {"a": 3.795, "c": 17.101}, "sites": [["Ni", "2b", "1/3", "2/3", 0], ["Ru", "2a", 0, 0, 0.0892], ["Ru", "2a", 0, 0, 0.3101], ["Ru", "2b", "1/3", "2/3", 0.4146], ["Ru", "2b", "1/3", "2/3", 0.6993], ["P", "2a", 0, 0, 0.4521], ["P", "2b", "1/3", "2/3", 0.1314], ["P", "2b", "1/3", "2/3", 0.2773]], "relaxed_in": "r²SCAN", "starting_structure": "a calculated one from the Open Quantum Materials Database"}, "values": {"mean_charges_e": {"Ni": 0.16, "Ru": 0.07, "P": -0.14}, "charges_of_unlike_sites_e": {"Ru1": 0.06, "Ru2": 0.03, "Ru3": 0.0, "Ru4": 0.17, "P1": -0.18, "P2": -0.15, "P3": -0.1}, "mean_basin_volumes_Å3": {"Ni": 10.7, "Ru": 14.9, "P": 12.1}}, "ground_state": {"method": "r²SCAN", "program": "our DFT code", "energy_above_hull_meV_per_atom": 12, "magnetic_order": "none"}, "run_times": {"this_property": ["Our DFT code, r²SCAN single point with Bader charges (16 atoms, 507 k-points): 89 s on 4 vCPUs (AMD EPYC)."]}}